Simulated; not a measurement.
{"formula": "Cu3SbS4", "space_group": "Pmn2_1", "property": "point defect", "of": {"defect": "Cu on Sb's site"}, "method": {"name": "r²SCAN supercell at one k-point, searched from several starting structures in PBEsol, corrected for its size, and set against HSE06's band edges", "program": "VASP 6.6.1, with our DFT code for the band edges and the permittivity, and pydefect 0.10.1 for the correction", "known_error": "This sort of defect wasn't checked systematically, but donors' levels deeper than 0.1 eV were 0.4 eV from measured ones on average, and anion vacancies' 0.6 eV; formation energies were 0.5 eV off for Schottky and Frenkel pairs, nearly all in halides, and a like calculation of neutral oxygen vacancies was 0.8 eV off; those tests had no host whose gap r²SCAN closes."}, "notes": ["Charges from +2 to −4 were calculated, in a supercell of 64 atoms whose images lie 11.8 Å apart. There, at one mean-value k-point, away from Γ, VASP relaxed 19 defect structures with PBEsol, and then, with r²SCAN, the best at each charge that the defect held. A relaxation stops, often at its first step in the second functional, once it is predicted to gain under 4 meV more in the first or 8 meV in the second, and that gain is counted. One that runs out of steps may have up to 50 meV left. The size correction (after Kumagai and Oba) uses a static permittivity of 19 to 26 by axis, from our DFT code's perturbation theory with r²SCAN. That functional gives this crystal next to no gap, so the permittivity is a rough one, from a coarse k-mesh that avoids the points of high symmetry.", "Where Cu has a partly filled d or f shell, its levels are less sure, since r²SCAN misplaces such a shell.", "The values leave out spin–orbit coupling.", "The remaining notes are on the crystal's structure and ground state.", "A real form can lie above another if it is made at high pressure or temperature. DFT can also misrank two forms, as r²SCAN puts rutile above anatase, and hcp Co above bcc.", "r²SCAN puts Cu's and Ag's filled d levels too high, so such a compound's gap is typically 0.6 to 1.1 eV too narrow, and can close."], "caution": "Some of these results are doubtful; see the notes after them.", "values": {"host_band_gap_eV": 0.47, "stable_charges": [0], "transition_levels": [], "formation_energy_with_fermi_level_at_valence_band_top_eV": {"+1": 0.12, "0": -0.11, "-2": 1.41}, "formation_energy_with_fermi_level_in_mid_gap_eV": -0.11, "growth_for_these_energies": {"favours_the_defect": "most", "chemical_potentials_from_elements_at_0_K_eV": {"Cu": -0.58, "Sb": -0.85}, "in_equilibrium_with": ["the phases into which the crystal would decompose, in its place", "elemental S", "solid Cu₉Sb₄S₁₂ (structure by analogy)", "solid CuS from our own calculations"]}}, "structure": {"cell": {"a": 7.551, "b": 6.544, "c": 6.266}, "sites": [["Cu", "2a", 0, 0.1664, 0], ["Cu", "4b", 0.2514, 0.3316, 0.499], ["Sb", "2a", 0, 0.8333, 0.5026], ["S", "2a", 0, 0.1802, 0.6356], ["S", "2a", 0, 0.8324, 0.1145], ["S", "4b", 0.2388, 0.3428, 0.1352]], "relaxed_in": "r²SCAN", "starting_structure": "a calculated one from the Materials Project"}, "ground_state": {"method": "r²SCAN", "program": "our DFT code", "energy_above_hull_meV_per_atom": 21, "magnetic_order": "none"}, "notes_on_the_results": {"notes": ["Its formation energy is below zero at every Fermi level, so either the crystal takes up this defect in bulk, or a competing phase that would limit it isn't listed.", "Aligned by the mean electrostatic potential, HSE06's valence-band top lies 0.61 eV below r²SCAN's, and its conduction-band bottom 0.13 eV below r²SCAN's, whose gap is 0.00 eV with the supercell's settings. Since its bands meet or nearly do, r²SCAN's edges needn't be the same states as HSE06's, so whatever rests on them is rough. Unless it is said below, a deep level stays put while those edges move, so its depth changes by that edge's shift.", "The defect is neutral at every Fermi level, with no level in the gap. No positive state was found to be stable in the gap (though the crossing (+1/0) lies only 0.23 eV inside the valence band). No negative state was found to be stable in the gap (though the crossing (0/−2) lies only 0.28 eV inside the conduction band).", "At a charge of 0, it has 4 S at 2.27 Å, where Sb had 4 S at 2.43 Å.", "These energies put the crystal 21 meV per atom above its competing phases of other formulas, which is within the functional's error, so it is taken as level with them, which narrows the chemical potentials' range or fixes them.", "With the Fermi level at the valence-band top, the formation energy is 1.57 eV at a charge of +2 and 3.27 eV at −4. By these runs those charges are never stable, and in a larger cell the defect may not keep them.", "At a charge of +1, where it isn't stable, the last carriers may be the band's own, which only so small a cell holds near the defect. Each charge's spin was chosen at a k-point that splits degenerate levels, and in PBEsol unless another came close there, so a higher one may be the true one. Only the nearest neighbours are listed, so longer bonds may be left out.", "The remaining notes are on the crystal's structure and ground state.", "Another structure of this formula, a measured one (COD 9011133) in space group I-42m, lies 7 meV per atom below the crystal."]}, "run_times": {"this_property": ["Our DFT code, r²SCAN single point (16 atoms, 36 k-points): 13 s on 4 vCPUs (AMD EPYC).", "Our DFT code, HSE06 single point with band energies, 2 runs (16 atoms, 54 k-points, bands at 4 k-points): 3.1 to 3.6 min each on 16 vCPUs (AMD EPYC).", "Our DFT code, HSE06 single point (16 atoms, 54 k-points): 1.7 min on 16 vCPUs (AMD EPYC).", "Our DFT code, r²SCAN single point with band energies (16 atoms, 64 k-points, bands at 4 k-points): 17 s on 4 vCPUs (AMD EPYC).", "Our DFT code, r²SCAN DFPT permittivity and Born charges with their ground state (16 atoms, 36 k-points): 4.6 min on 16 vCPUs (AMD EPYC).", "Our DFT code, r²SCAN DFPT Γ-point phonons with their ground state (16 atoms, 36 k-points): 47 min on 16 vCPUs (AMD EPYC).", "pydefect, finite-size charge corrections, 20 runs: 2 to 3 s each on 4 vCPUs (AMD EPYC), summing to 52 s.", "Its runs, timed or not, include those on the perfect crystal, and any on an element, but not those behind its hull of competing phases."]}}